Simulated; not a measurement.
{"formula": "C14H12O8SZn", "space_group": "P2/c", "property": "relaxed structure and formation energy", "method": {"name": "r²SCAN+rVV10", "program": "dft", "known_error": "On molecular and organic crystals with hydrogen in our tests, none with a Hubbard U, it put 14 formation energies 0.1 eV per atom below their measured enthalpies, and made volumes 5% too small, on average. Its competing phases and elements may have used any of our builds. Put on one zero, their energies agreed within 0.13 meV per atom in nine of ten, but about one magnetic run in fifty ended in another state."}, "notes": ["The hull is built from a list of measured and predicted phases of these elements, in the same method. Most of those were relaxed by a learned potential and then loosely by DFT, which in a few left the potential's cell as it was.", "The formation energy leaves out zero-point energy, which matters with so much hydrogen.", "An organic compound can lie far above the hull and still keep, since its bonds change only over high barriers.", "The groups are judged by their atoms' distances, and leave out bonds to metals.", "A label such as H1 counts that element's sites, in the structure's order.", "Our list of phases has no other structure of this formula, so none was compared.", "The gap in r²SCAN+rVV10 is typically 20 to 30% too narrow, by our tests."], "structure": {"cell": {"a": 13.032, "b": 4.922, "c": 12.026, "beta": 116.23}, "sites": [["Zn", "2e", 0, 0.0423, 0.25], ["H", "4g", 0.0712, 0.2388, 0.6028], ["H", "4g", 0.0992, 0.4001, 0.7302], ["H", "4g", 0.1357, 0.3251, 0.1149], ["H", "4g", 0.2879, 0.0094, 0.2502], ["H", "4g", 0.3236, 0.4887, 0.9057], ["H", "4g", 0.4751, 0.1747, 0.039], ["C", "4g", 0.1346, 0.3642, 0.4292], ["C", "4g", 0.2117, 0.2976, 0.1014], ["C", "4g", 0.2222, 0.4341, 0.0053], ["C", "4g", 0.2958, 0.118, 0.176], ["C", "4g", 0.316, 0.3846, 0.981], ["C", "4g", 0.39, 0.0762, 0.1524], ["C", "4g", 0.4008, 0.2065, 0.0555], ["O", "4g", 0.0711, 0.229, 0.6854], ["O", "4g", 0.0688, 0.2531, 0.4659], ["O", "4g", 0.1287, 0.3059, 0.3223], ["O", "4g", 0.4567, 0.2917, 0.8245], ["S", "2f", 0.5, 0.8542, 0.25]], "relaxed_in": "r²SCAN+rVV10", "before_relaxation": {"source": "a measured one from the Crystallography Open Database", "space_group": "P2/c", "cell": {"a": 13.307, "b": 5.034, "c": 12.114, "beta": 116.22}, "sites": [["Zn", "2e", 0, 0.0654, 0.25], ["H", "4g", 0.0569, 0.1668, 0.6149], ["H", "4g", 0.0876, 0.3601, 0.7291], ["H", "4g", 0.1583, 0.3553, 0.1216], ["H", "4g", 0.2975, 0.0616, 0.2458], ["H", "4g", 0.3191, 0.4683, 0.9128], ["H", "4g", 0.4597, 0.1822, 0.0384], ["C", "4g", 0.1383, 0.3636, 0.4294], ["C", "4g", 0.2191, 0.3207, 0.1053], ["C", "4g", 0.2264, 0.4439, 0.0072], ["C", "4g", 0.3021, 0.1452, 0.1798], ["C", "4g", 0.3155, 0.3894, 0.9804], ["C", "4g", 0.3918, 0.0973, 0.1537], ["C", "4g", 0.3991, 0.2172, 0.0548], ["O", "4g", 0.066, 0.2093, 0.684], ["O", "4g", 0.0759, 0.249, 0.466], ["O", "4g", 0.1274, 0.321, 0.3201], ["O", "4g", 0.4591, 0.2624, 0.8248], ["S", "2f", 0.5, 0.8808, 0.25]]}}, "values": {"formation_energy_eV_per_atom": -0.509, "energy_above_hull_meV_per_atom": 194, "cohesive_energy_eV_per_atom": 5.05, "band_gap_eV": 3.61, "gap_is_direct": true, "least_direct_gap_eV": 3.61, "density_g_per_cm3": 1.95, "volume_Å3_per_atom": 9.61, "magnetic_order": "none", "covalent_groups_of_non_metals_per_formula_unit": {"H2O": 2, "C14H8O6S": 1}, "dimensions_of_bonding": 1, "is_polar": false, "nearest_neighbours_Å": {"H–O": 0.98, "H–C": 1.08, "C–O": 1.25, "C–C": 1.38, "O–S": 1.44, "Zn–O": 1.97}, "neighbours": {"Zn": "6 O (2 at 1.97, 2 at 1.99 and 2 at 2.56 Å)", "H1": "1 O at 0.99 Å, facing 1 O at 1.63 Å (O–H···O 179°)", "H2": "1 O at 0.98 Å, facing 1 O at 1.76 Å (O–H···O 168°)", "H3, H4, H5 and H6": "1 C at 1.08 Å", "C1": "2 O at 1.25 and 1.29 Å (121° apart) and 1 C at 1.48 Å", "C2, C4, C5 and C7": "1 H at 1.08 Å and 2 C at 1.38 to 1.40 Å (C–C–C 119 to 120°)", "C3": "3 C (2 at 1.40 and 1 at 1.48 Å)", "C6": "2 C at 1.39 Å (122° apart) and 1 S at 1.77 Å", "O1": "2 H at 0.98 and 0.99 Å (110° apart) and 1 Zn at 1.97 Å", "O2": "1 C at 1.25 Å and 1 Zn at 2.56 Å (C–O–Zn 79°)", "O3": "1 C at 1.29 Å and 1 Zn at 1.99 Å (C–O–Zn 104°)", "O4": "1 S at 1.44 Å", "S": "2 O at 1.44 Å (120° apart) and 2 C at 1.77 Å"}, "shortest_distances_of_other_pairs_Å": {"Zn–C": 2.63}, "lowest_mixture_of_other_formulas": [{"formula": "H2O", "space_group": "R-3", "share_of_atoms": 0.5, "formation_energy_eV_per_atom": -1.067, "structure_is_from": "the Materials Project"}, {"formula": "C", "share_of_atoms": 0.361}, {"formula": "CO2", "space_group": "Pa-3", "share_of_atoms": 0.083, "formation_energy_eV_per_atom": -1.384, "structure_is_from": "the Materials Project"}, {"formula": "ZnS", "space_group": "F-43m", "share_of_atoms": 0.056, "formation_energy_eV_per_atom": -0.973, "structure_is_from": "the Materials Project"}], "energy_above_that_mixture_meV_per_atom": 194}, "measured": ["Measured at an unlisted temperature: a = 13.307 Å, b = 5.034 Å, c = 12.114 Å and β = 116.22° (Acta Crystallographica C, 2007; COD 2015974). The relaxed volume is 5.0% smaller. In the measured cell, the relaxed fractional coordinates put every atom but H within 0.16 Å of its measured place, and every H within 0.47 Å. A measured place of H is often rough, above all where it was found with X-rays, which hardly see H and put it too near the atom that it is bonded to."], "notes_on_the_results": {"notes": ["DFT reaches this structure both by itself and after a learned potential has taken the relaxation's first steps. No distortion of lower symmetry was looked for, except any that an order of spins or orbitals brings, so the crystal may be unstable against one.", "The strongest bonds, judged by their lengths, form chains, and the shortest contact between those is H–O at 1.63 Å. Between atoms other than H it is O–O at 2.63 Å.", "The formation energy is relative to hcp Zn, H₂ molecules, graphite, O₂ molecules and orthorhombic S₈.", "No moments survive from a start with parallel spins.", "The band gap is direct, at the zone-boundary point k = (0, 0.5, 0). Here k is in the reciprocal axes of the conventional cell."]}, "run_times": {"relaxation_and_ground_state": ["The learned potential PET-MAD, first guess at the structure, which DFT may not use (72 atoms): 20 s on 4 vCPUs (Intel Xeon).", "r²SCAN+rVV10 single point, 2 runs (72 atoms, 16 k-points, spin-polarised): 16 to 18 s each on 16 vCPUs (AMD EPYC).", "r²SCAN+rVV10 relaxation, 4 runs (72 atoms): from 18 s (12 k-points, 6 steps) to 37 s (16 k-points, 10 steps) on 16 vCPUs (AMD EPYC), summing to 1.7 min.", "r²SCAN+rVV10 single point with band energies, 3 runs (72 atoms, 16 k-points): from 15 s (bands at 11 k-points) to 23 s (bands at 47 k-points) on 16 vCPUs (AMD EPYC), summing to 54 s.", "Together these used 52 vCPU-minutes."]}}